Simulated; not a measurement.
{"formula": "GeTe", "space_group": "Pmmn", "property": "electric field gradients and quadrupole couplings", "method": {"name": "r²SCAN+rVV10", "program": "dft", "known_error": "In our tests on 74 crystals, 83 quadrupole couplings of various elements lay typically 10% from the measured ones, and within 25% four times in five, though small ones can be far off."}, "notes": ["The gradients are for atoms at rest. Vzz is the tensor's principal value of largest size. A coupling is the size of eQVzz/h, for the isotope's tabulated quadrupole moment Q (Stone, IAEA, INDC(NDS)-0833, 2021).", "Spin–orbit coupling is left out, which can move the gradients at and beside Te. In our tests it moved some heavy elements' by next to nothing, and Bi's in Bi₂Se₃ by over half."], "caution": "Some of these results are doubtful; see the notes after them.", "values": {"sites": {"Ge": {"Vzz_1e21_V_per_m2": 0.95, "asymmetry": 0.6, "Vzz_axis": "along b (towards a neighbouring Te)", "isotope": "73Ge", "quadrupole_coupling_size_MHz": 4.5, "highest_NQR_line_MHz": 0.727}, "Te": {"Vzz_1e21_V_per_m2": 2.36, "asymmetry": 0.91}}}, "structure": {"origin_choice": 2, "cell": {"a": 4.188, "b": 5.954, "c": 4.285}, "sites": [["Ge", "2a", 0.25, 0.25, 0.1928], ["Te", "2b", 0.25, 0.75, 0.2515]], "relaxed_in": "r²SCAN+rVV10", "starting_structure": "a calculated one from the Alexandria database"}, "ground_state": {"method": "r²SCAN+rVV10", "program": "dft", "energy_above_hull_meV_per_atom": 46, "magnetic_order": "none"}, "notes_on_the_results": {"notes": ["By Löwdin's projections, Ge's p orbital along the axis of Vzz holds 0.73 electrons, and the two across it 0.73 each on average. These counts move charge from anions to cations, so they compare only between sites with like neighbours, and to about 0.03 electron. In our tests an imbalance of under 0.2 electron followed the gradient poorly.", "Where the asymmetry is near 1, Vzz's sign and axis say little.", "The remaining notes are on the crystal's structure and ground state.", "The crystal lies 46 meV per atom above another structure of this formula, one from Alexandria in space group R-3m, whose strongest bonds, judged by their lengths, form layers.", "Another structure of this formula, one from the Materials Project in space group R3m, lies 21 meV per atom below the crystal.", "In r²SCAN+rVV10, a gap as narrow as this crystal's is often half the real one, or less."]}, "run_times": {"this_property": ["r²SCAN+rVV10 single point with electric field gradients (4 atoms, 350 k-points): 9 s on 4 vCPUs (AMD EPYC).", "r²SCAN+rVV10 single point (4 atoms, 350 k-points): 24 s on 4 vCPUs (AMD EPYC).", "Together these used 2.2 vCPU-minutes."]}}